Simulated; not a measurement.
{"formula": "CoCu", "space_group": "P3m1", "property": "magnetic moments under pressure", "method": {"name": "r²SCAN, from cells of slightly less and more volume with the shape and atoms relaxed, at 0 K", "program": "dft", "known_error": "In our tests of r²SCAN on three strongly magnetic metals, the net moment's fall with pressure was within 12% of the measured one in two of them, but three times too small in YFe₂, and in 29 crystals whose d ln m/d ln V was 1 or more, another meta-GGA found no magnetic order in half, and typically differed by a factor of two in the rest."}, "notes": ["The remaining notes are on the crystal's structure and ground state.", "r²SCAN puts the magnetic metals Cr, Fe and Co too low in energy beside many of their compounds, so one that has been made can seem unstable, most of all where that element is among its competing phases.", "r²SCAN can give a metal moments that are too large, or that the real one lacks, and can choose the wrong order."], "caution": "The crystal's structure or ground state is in some doubt; see the notes after the results.", "structure": {"cell": {"a": 2.497, "c": 16.455}, "sites": [["Co", "1a", 0, 0, 0], ["Co", "1a", 0, 0, 0.3641], ["Co", "1b", "1/3", "2/3", 0.1199], ["Co", "1c", "2/3", "1/3", 0.2438], ["Cu", "1a", 0, 0, 0.7452], ["Cu", "1b", "1/3", "2/3", 0.4916], ["Cu", "1b", "1/3", "2/3", 0.872], ["Cu", "1c", "2/3", "1/3", 0.6183]], "relaxed_in": "r²SCAN", "starting_structure": "a calculated one from the Open Quantum Materials Database"}, "values": {"log_moment_slope_with_log_volume": 0.45, "hydrostatic_bulk_modulus_GPa": 184}, "ground_state": {"method": "r²SCAN", "program": "dft", "energy_above_hull_meV_per_atom": 41, "magnetic_order": "ferromagnetic", "kind_of_order_is_decided_in_this_method": false}, "notes_on_the_results": {"notes": ["With 2% less and more volume (steps of 0.02 in ln V), and the shape and atoms relaxed, in the same magnetic order, the pressure changes by +3.86 and −3.49 GPa, which is a bulk modulus of 184 GPa. Each 1% of volume changes a by 0.33% and c by 0.35%.", "The integral of the spin density's size, which is 1.06 μB per atom, changes by −0.90% when squeezed and by +0.91% when stretched, so d ln m/d ln V is 0.45. The net moment changes by −0.015 and +0.016 μB per formula unit.", "The remaining notes are on the crystal's structure and ground state.", "The magnetic order is undecided, since the lowest states are too close to rank with confidence."]}, "run_times": {"this_property": ["r²SCAN relaxation in a fixed cell, 5 runs (8 atoms, 1,089 k-points, spin-polarised): from 15 s (1 step) to 46 s (3 steps) on 16 vCPUs, summing to 2.3 min."]}}